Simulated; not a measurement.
{"film": "amorphous In–Ga–Zn oxide (In:Ga:Zn = 3:2:1)", "defect": "one added H", "series": "Added H atoms in amorphous In–Ga–Zn oxide (In:Ga:Zn = 3:2:1), from site to site", "method": "Plane-wave PAW DFT in our DFT code, at the one k-point (¼, ¼, ¼) and at the film's own fixed lattice. r²SCAN found the structures, with the middle of a smooth cutoff at 330 eV in the searches and then at 540 eV. HSE06, DD-PBE0 and HISS are single points at those structures, at 510 eV. DD-PBE0 has 1/ε∞ = 0.267 of exact exchange, by the film's calculated ε∞, and HISS is a double range-separated hybrid. An even number of electrons was relaxed without spin, and then tested for a lower magnetic state in r²SCAN, but in the hybrids only at saddles with a narrow gap. \"HSE06, relaxed\" is no single point, but has each structure converged again in HSE06. At each charge DFT relaxed starting structures about the site, and for a full shell that stayed there a learned potential proposed more. The lowest form at the site was taken, which needn't be the lowest in the cell. Where hops were searched, it then settled, step by step, into any lower minimum that it reaches with its electrons kept, either over less than 0.2 eV or, if that minimum is no hop away, by a way no higher than its lowest hop. Values are for the settled form unless they say otherwise. H was searched throughout one sphere, of radius 3.5 Å about an O, so its forms lie at different places. At +1 it's a hydroxyl. At −1 it was searched as H⁻ on metal, and separately as a hydroxyl beside two electrons that metals trap within 4.2 Å of the H, and a level takes the lower of those in each method unless it says otherwise. That second search mostly began by drawing two metals together as the O between them made way. It had no learned potential, hops or settling, so how fast its form arises is unknown, and charge 0 wasn't started from it. A formation energy has the Fermi level at the conduction edge, counts O from ½O₂ and H from ½H₂ at rest, and has Kumagai and Oba's correction for a charge's images. A level (q/q′) is the Fermi level at which those charges tie. Levels are counted from the same method's conduction edge in the perfect cell, with its atoms at rest, so a negative one is in the gap and a positive one in the band. That edge is at Γ, from a 2×2×2 mesh. Electrons that spread over more than a quarter of the atoms are the band's, and give no value. Atoms' shares and charges, lengths and harmonic wavenumbers are r²SCAN's. A free energy adds the ideal gas and three modes for each atom that comes or goes, and no other change in the film's vibrations or edges. To see whether the glass itself had relaxed, each full shell's form was undone, with any missing O put back in the best of up to 25 holes. A form one hop away wasn't, and may include such a gain. It's the end of one of the lowest few hops, and others may end lower. In, Ga and Zn count as bonded to O within 2.65, 2.35 and 2.5 Å, and to H within 2.45, 2.2 and 2.25. A bond to O is broken or made if it passes that by 0.15 Å on both sides. Coordinates are in Å from the O, the vacant site, the H or the middle of two H.", "film's_making": "The film is modelled by 8 cubic, periodic and stoichiometric cells of 174 atoms, with no surface and no hydrogen of their own. A learned potential cooled each from a melt, at 10 K/ps from 1,900 to 700 K, at no pressure. r²SCAN relaxed the cells to zero pressure, though a cube keeps a shear stress of about 1 GPa, and aged them: it put a vacancy (neutral, and +2) or a proton at each O, or a hydride beside each metal atom, relaxed, undid that and relaxed again, and kept any form that was over 0.04 eV lower with no O–O or metal–metal bond. A wider search can still find lower ones. A sputtered or ALD film isn't made so, and its structure may differ.", "known_errors": "At 34 sites r²SCAN's search was repeated with twice the effort and another seed. Of their 60 forms, 49 kept their energy within 0.05 eV. Seven came out lower, by up to 0.4 eV (about 30% of r²SCAN's gap), and four higher, by up to 0.75. Forms in five compositions were relaxed again in cells eight times as large, in r²SCAN at the lower cutoff and with no new search. Some bare vacancies then gave their electrons to the band, and fell by 0.4 to 1.5 eV (30% of r²SCAN's gap or more), so the small cell can hold forms that a film wouldn't. They were all three neutral ones whose filled level lay within 0.3 eV of the conduction edge, three of 13 from there to 0.7, and seven of nine at +1 within 0.6, but none of 13 deeper forms. With electrons kept at the defect, 39 levels moved by 0.05 eV (root mean square; 4% of that gap), and 81 formation energies by 0.06, but 20 others, in which more than five atoms move over 0.5 Å, by 0.18 (15%). At the same structures, 16 r²SCAN levels differed in VASP by 0.04 eV, and 40 formation energies by 0.07 (root mean squares; 3 and 5% of the gap). From each method's conduction edge, 29 levels lay on average 0.57 eV higher in r²SCAN than in the RPA with G₀W₀'s edge, and 0.40 higher in HSE06 (19 and 14% of G₀W₀'s gap). DD-PBE0's and HISS's differed from the RPA's by 2 and 5% of it (root mean squares), though their gaps are 17% wider. Those tests were made before the hydroxyl was searched at −1. With about twice the starts its energy stayed within 0.05 eV at 17 of 24 sites, fell at six, by up to 0.3 eV (about 25% of r²SCAN's gap), and rose at one, by 0.4. A site then also starts from the whole cell's other minima, which lowered about one in eight, by a median of 0.3 eV and up to 1.2. Others may be missed by as much. In cells eight times as large, 20 forms with two electrons trapped beside one H were relaxed again too. Five of the nine whose filled level lay over r²SCAN's conduction edge or within 0.3 eV of it gave them to the band, but none of 11 deeper ones. With their electrons kept, their levels moved by 0.05 eV (root mean square; 3% of r²SCAN's gap). With the hydroxyl, 13 r²SCAN levels differed in VASP by 0.02 eV (2% of the gap), and 11 lay on average 0.57 eV over the RPA's, HSE06's 0.36 over, DD-PBE0's 0.04 under and HISS's 0.06 over (19, 12, 1 and 2% of G₀W₀'s gap). The correction for images puts its whole charge at the H, which by a model of two point charges lowers its level by about 0.02 eV.", "lab_check": "We found no measured thermodynamic level or formation energy of this defect in an amorphous film, so those and their trends with composition are unchecked. r²SCAN and HSE06 make H a shallow donor in crystalline ZnO, In₂O₃ and β-Ga₂O₃, as H or muonium is observed to be, while DD-PBE0 and HISS put its (+1/−1) level 0.3 eV under β-Ga₂O₃'s conduction edge. In dense amorphous InGaZnO₄ each method makes the lowest H⁺ stabler than the lowest H⁻ up to the conduction edge, in all eight cells, and in HSE06 no neutral atom was stable at any of 58 sites, as measured carriers and muons imply. A hydroxyl beside two trapped electrons, which was searched after that check, is stabler than the cell's lowest H⁺ at the edge in one of them in DD-PBE0 and HISS, and in none in r²SCAN or HSE06. With no bar set, H⁻'s filled level there (at the 50 or so sites where it stood out from the valence band) was on average 27% shallower in HSE06 than a measured state that grows with H but may be OH's, and 3 to 6% deeper in HISS and DD-PBE0. Five of hydrogen's harmonic wavenumbers in crystalline ZnO and In₂O₃ were 5.3% from measured ones in r²SCAN (root mean square, with the stretches' anharmonicity taken out), which just misses our bar of 5%. HSE06's gap of amorphous InGaZnO₄ is 21% under measured ones, and DD-PBE0's and HISS's are 8 to 9% over.", "cell": {"atoms": "In36 Ga24 Zn12 O102", "side_Å": 13.07, "film's_density_g/cm³": 6.15}, "site": "cell 7, site 78, an O that was chosen at random, apart from its cell's others", "cell's_gap_eV": {"r²SCAN": 1.29, "HSE06": 2.39, "DD-PBE0": 3.25, "HISS": 3.32, "HSE06, relaxed": 2.43}, "calculated_static_permittivity_in_the_correction": 14.0, "charges": [{"charge": "+1", "starting_structures": "53, of which 12 went to another place or bonding", "hydrogen_is": "a hydroxyl", "hydrogen": [{"nearest_O_Å": 0.984, "next_O_Å": 1.86, "between_those_O_Å": 2.84, "nearest_O's_metals": "Zn at 1.97 Å (5 O), Zn at 2.16 Å (4 O), In at 2.22 Å (6 O)", "Bader_charge_e": 0.6}], "from_the_chosen_site_Å": 2.53, "film's_change": {"furthest_move": "O by 0.84 Å", "move_over_0.5_Å": "1 O and 1 In", "bonds_broken": "2 In–O", "bonds_made": "1 In–O and 1 Zn–O"}, "atoms_within_3.5_Å_xyz": "H 0.00 0.00 0.00; O 0.30 0.28 -0.89; O -0.44 -0.47 1.75; Zn -1.01 -0.54 -2.10; O 0.95 2.11 0.92; In 2.36 0.80 -0.24; Zn -0.09 2.40 -0.71; O -2.56 -0.16 -0.45; Ga -2.15 -1.02 1.14; Zn -0.23 1.38 2.31; O 2.41 -0.87 1.08; Ga 1.10 -1.47 2.17; O -1.63 -2.77 0.86", "H's_wavenumbers_cm⁻¹": [3349, 1146, 886], "formation_energy_eV": {"r²SCAN": -0.77, "HSE06": -0.62, "DD-PBE0": -0.26, "HISS": -0.27, "HSE06, relaxed": -0.59}, "of_which_the_images'_correction_in_r²SCAN_eV": 0.11, "to_add_for_a_free_energy_eV": {"for its H, against 0.05 bar of H₂": {"100 °C": 0.45}}}, {"charge": "0", "searched_without": "any start from the hydroxyl beside trapped electrons, which with one electron may be a form too, and the lowest", "starting_structures": "2, of which 1 gave electrons to the conduction band", "hydrogen_is": "H on metal", "hydrogen": [{"nearest_O_Å": 2.275, "its_metals": "Zn at 1.68 Å (4 O)", "Bader_charge_e": -0.18}], "from_the_chosen_site_Å": 2.8, "film's_change": {"furthest_move": "O by 0.13 Å"}, "formation_energy_eV": {"r²SCAN": 1.86, "HSE06": 2.17, "DD-PBE0": 2.18, "HISS": 2.28, "HSE06, relaxed": 2.14}}, {"charge": "−1", "searched_as": "H⁻ on metal", "starting_structures": "45, of which 10 went to another place or bonding and 5 gave electrons to the conduction band", "hydrogen_is": "H on metal", "hydrogen": [{"nearest_O_Å": 2.509, "its_metals": "Zn at 1.85 Å (4 O), In at 1.87 Å (4 O)", "Bader_charge_e": -0.46}], "from_the_chosen_site_Å": 3.09, "film's_change": {"furthest_move": "In by 0.72 Å", "move_over_0.5_Å": "1 In", "bonds_broken": "2 In–O"}, "atoms_within_3.5_Å_xyz": "H 0.00 0.00 0.00; Zn -1.27 1.05 -0.84; In 1.34 -0.81 -1.03; O 0.18 2.34 -0.88; O -0.01 -2.43 -0.71; Ga -1.61 -2.01 -0.01; O 2.01 0.56 1.69; O -2.23 -0.83 -1.34; O 0.27 -0.38 -2.84; O -1.98 -1.44 1.67; Ga 0.79 -0.06 2.89; In 1.91 2.28 0.38; O -0.83 0.85 2.78; O -2.81 1.20 0.42; O 2.82 0.84 -1.00; Ga -2.43 0.32 1.97; O 0.69 -1.89 2.76", "H's_wavenumbers_cm⁻¹": [1332, 906, 816], "highest_filled_Kohn–Sham_level_with_over_8%_on_H,_where_near_or_over_the_valence_edge_eV": {"r²SCAN": -0.85, "HSE06": -1.78, "DD-PBE0": -2.62, "HISS": -2.57, "HSE06, relaxed": -1.9}, "formation_energy_eV": {"r²SCAN": 1.22, "HSE06": 0.99, "DD-PBE0": 0.61, "HISS": 0.52, "HSE06, relaxed": 0.96}, "of_which_the_images'_correction_in_r²SCAN_eV": 0.1, "to_add_for_a_free_energy_eV": {"for its H, against 0.05 bar of H₂": {"100 °C": 0.31, "250 °C": 0.43}}}, {"charge": "−1", "searched_as": "a hydroxyl beside two trapped electrons", "starting_structures": "98, of which 61 gave electrons to the conduction band, 14 went to another place or bonding and 3 trapped their charge elsewhere in the film", "hydrogen_is": "a hydroxyl", "hydrogen": [{"nearest_O_Å": 0.98, "next_O_Å": 2.06, "between_those_O_Å": 2.83, "nearest_O's_metals": "Ga at 1.96 Å (4 O), Zn at 2.07 Å (4 O), Ga at 2.09 Å (4 O)", "Bader_charge_e": 0.62}], "trapped_electrons": {"of_the_highest_filled_level": "In with 4 O has 21% (and gains 0.67 e), Ga with 4 O has 12% (and gains 0.37 e)", "closest_of_those_metals": "In–Ga at 2.79 Å, against 3.27 in the perfect film"}, "from_the_chosen_site_Å": 3.23, "film's_change": {"furthest_move": "O by 1.72 Å", "move_over_0.5_Å": "1 O", "bonds_broken": "1 In–O", "bonds_made": "1 Zn–O"}, "atoms_within_3.5_Å_xyz": "H 0.00 0.00 0.00; O 0.93 0.32 0.03; O -1.75 0.82 -0.71; O -1.12 -1.74 0.77; Ga 0.61 2.23 0.32; O 0.65 -1.81 -1.57; Ga 1.82 -0.22 -1.79; Zn 1.91 -0.61 1.60; Ga 0.25 -2.69 0.04; O -0.73 2.13 1.62; In -2.49 -1.15 -0.86; In -1.08 1.65 -2.52; O 1.70 -2.47 1.12; O 0.27 2.94 -1.30; O 0.78 0.83 -3.04; O -1.61 -0.95 -2.84; In -2.72 1.94 0.68", "H's_wavenumbers_cm⁻¹": [3493, 1037, 813], "trapped_electrons'_Kohn–Sham_level_eV": {"r²SCAN": -0.07, "HSE06": -0.56, "DD-PBE0": -1.31, "HISS": -0.98, "HSE06, relaxed": -0.75}, "formation_energy_eV": {"r²SCAN": 1.55, "HSE06": 1.43, "DD-PBE0": 1.1, "HISS": 1.39, "HSE06, relaxed": 1.38}, "of_which_the_images'_correction_in_r²SCAN_eV": 0.06, "to_add_for_a_free_energy_eV": {"for its H, against 0.05 bar of H₂": {"100 °C": 0.45}}, "relaxed_at_+1,_in_r²SCAN_at_the_lower_cutoff": {"over_the_form_given_at_+1_eV": 0.51, "film's_furthest_atom_from_its_first_place_Å": 0.22}}], "level_(+1/−1)_from_the_conduction_edge_eV": {"r²SCAN": 1.0, "HSE06": 0.81, "DD-PBE0": 0.43, "HISS": 0.4, "HSE06, relaxed": 0.78}, "that_level_with_each_form_at_−1_eV": {"searched as H⁻ on metal": {"r²SCAN": 1.0, "HSE06": 0.81, "DD-PBE0": 0.43, "HISS": 0.4, "HSE06, relaxed": 0.78}, "searched as a hydroxyl beside two trapped electrons": {"r²SCAN": 1.16, "HSE06": 1.02, "DD-PBE0": 0.68, "HISS": 0.83, "HSE06, relaxed": 0.99}}, "stable_charge_at_the_conduction_edge,_before_any_hop": {"r²SCAN": "+1", "HSE06": "+1", "DD-PBE0": "+1", "HISS": "+1", "HSE06, relaxed": "+1"}, "those_methods_agree_on_it": true, "notes": ["In the second form at −1, in r²SCAN, the highest filled level lies over the conduction edge or within 0.3 eV of it, so in a larger cell the band may take its electrons."], "note_on_the_runs": "A run of rough relaxations has up to four, with the time of all and the steps of the longest.", "run_times": ["rough r²SCAN relaxations of a search, in our DFT code, 58 runs (174 to 175 atoms): 105 to 2,089 s each on 4 vCPUs (AMD EPYC, Intel Xeon).", "relaxations with a learned potential, and not DFT, 2 runs (175 atoms): 5 to 6 s each on one shared H100.", "r²SCAN relaxation and single point, in our DFT code, 4 runs (175 atoms): 211 to 976 s each on 8 vCPUs (AMD EPYC, Intel Xeon).", "single points in HSE06, DD-PBE0, HISS, with the search for lower states, in our DFT code, 4 runs (175 atoms): 44 to 114 s each on one H100.", "HSE06 relaxation and single point, in our DFT code, 4 runs (175 atoms): 26 to 55 s each on one H100.", "r²SCAN force constants by finite differences, in our DFT code, 3 runs (175 atoms): 390 to 759 s each on 8 vCPUs (AMD EPYC, Intel Xeon).", "the molecule H₂ in each method, in our DFT code (2 atoms): 179 s on 8 vCPUs (AMD EPYC).", "rough r²SCAN relaxations of a search, in our DFT code (174 atoms): 15 s on one H200.", "r²SCAN relaxation and single point, in our DFT code (174 atoms): 17 s on one H200.", "single points in HSE06, DD-PBE0, HISS, with the search for lower states, in our DFT code (174 atoms): 40 s on one H200.", "HSE06 relaxation and single point, in our DFT code (174 atoms): 29 s on one H200.", "single points in r²SCAN, HSE06, DD-PBE0, HISS, with the search for lower states, in our DFT code (174 atoms): 172 s on one H200.", "single points in HSE06, with the search for lower states, in our DFT code (174 atoms): 41 s on one H200."]}